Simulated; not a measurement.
{"formula": "C16H12CdN10O6", "space_group": "P-1", "property": "spin–orbit splittings at the band edges", "method": {"name": "r²SCAN with spin–orbit coupling", "program": "dft", "known_error": "In our tests on 11 semiconductors with no atom heavier than tellurium, r²SCAN's split-off energies were typically 5% under the measured ones (in Carrier and Wei, arXiv:cond-mat/0403409), while its gaps are usually too narrow, and its spin splittings have had only one test against measurement (Sakano et al., arXiv:1205.3005)."}, "notes": ["The bands, and so the gap, were made self-consistent with spin–orbit coupling, with no atom moved.", "The crystal has an inversion, which with time reversal keeps every level twofold, so no band's spins are split.", "Coordinates of k are in the reciprocal axes of the conventional cell.", "The remaining notes are on the crystal's structure and ground state.", "The gap in r²SCAN+rVV10 is typically 20 to 30% too narrow, by our tests."], "caution": "The crystal's structure or ground state is in some doubt; see the notes after the results.", "structure": {"cell": {"a": 7.627, "b": 7.358, "c": 9.392, "alpha": 81.18, "beta": 66.37, "gamma": 80.09}, "sites": [["Cd", "1a", 0, 0, 0], ["C", "2i", 0.1793, 0.8366, 0.4277], ["C", "2i", 0.2336, 0.4165, 0.7424], ["C", "2i", 0.2289, 0.2614, 0.0746], ["C", "2i", 0.3753, 0.5254, 0.7142], ["C", "2i", 0.3801, 0.7406, 0.3645], ["C", "2i", 0.4494, 0.7739, 0.9683], ["C", "2i", 0.4698, 0.1586, 0.6642], ["C", "2i", 0.4333, 0.5535, 0.3361], ["O", "2i", 0.1496, 0.1302, 0.7456], ["O", "2i", 0.1395, 0.5081, 0.3429], ["O", "2i", 0.3273, 0.2674, 0.3838], ["N", "2i", 0.0728, 0.2254, 0.1053], ["N", "2i", 0.2824, 0.2339, 0.7186], ["N", "2i", 0.2962, 0.8444, 0.9776], ["N", "2i", 0.2892, 0.4353, 0.3567], ["N", "2i", 0.3908, 0.3224, 0.0371], ["H", "2i", 0.0814, 0.4647, 0.7848], ["H", "2i", 0.0851, 0.7529, 0.5259], ["H", "2i", 0.1165, 0.8602, 0.3394], ["H", "2i", 0.1803, 0.9687, 0.4656], ["H", "2i", 0.3347, 0.6699, 0.736], ["H", "2i", 0.4917, 0.0136, 0.6462]], "relaxed_in": "r²SCAN+rVV10", "starting_structure": "a measured one from the Crystallography Open Database"}, "values": {"r²SCAN_gap_without_the_coupling_eV": 2.23, "r²SCAN_gap_with_the_coupling_eV": 2.23, "valence_top_at": "zone-boundary point k = (0.5, 0.5, 0)", "conduction_bottom_at": "Γ", "valence_spin_splitting_meV": 0, "valence_spin_splitting_coefficient_α_eV_Å": 0, "conduction_spin_splitting_meV": 0, "conduction_spin_splitting_coefficient_α_eV_Å": 0}, "ground_state": {"method": "r²SCAN+rVV10", "program": "dft", "energy_above_hull_meV_per_atom": 473, "magnetic_order": "none"}, "notes_on_the_results": {"notes": ["Without the coupling, neither edge is a threefold level that lies clear of the other bands, so no split-off energy is given.", "The remaining notes are on the crystal's structure and ground state.", "The crystal's relaxation moved far from the starting structure.", "Its volume ends 8% smaller than in the measured structure from which it began. The calculation leaves out thermal and zero-point expansion."]}, "run_times": {"this_property": ["r²SCAN single point, 2 runs (45 atoms): 8 s (3×3×3 k-mesh) and 19 s (96 k-points) on 16 vCPUs (AMD EPYC).", "r²SCAN single point with band energies, 3 runs (45 atoms, 3×3×3 k-mesh): from 15 s (bands at 15 k-points) to 24 s (bands at 107 k-points) on 16 vCPUs (AMD EPYC), summing to 58 s.", "r²SCAN+SOC single point with band energies (45 atoms, 3×3×3 k-mesh, with a search for the band edges over many further k-points): 24 s on 16 vCPUs (AMD EPYC).", "Together these used 29 vCPU-minutes."]}}